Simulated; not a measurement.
{"formula": "Li6Np2O7", "space_group": "P-1", "property": "magnetic ground state among collinear orders", "method": {"name": "r²SCAN", "program": "dft", "known_error": "On compounds of Ce, Yb and the actinides in our tests, it told rightly whether a magnet has a net moment or is an antiferromagnet in 29 of 41, and gave moments to 30 of 43 that have no magnetic order."}, "notes": ["The moments are spins alone, and a site's is that within a sphere whose radius is about 0.4 of its atom's shortest bond.", "The values with spin–orbit coupling rest on a further run, with no atom moved and the spins started along c. All the others leave it out. A small change in an actinide's spin doesn't show that the coupling matters little.", "A partly filled 5f shell has several states in r²SCAN, and a calculation can end in one that is up to 0.1 eV per atom above the lowest, with another gap and another ranking of the magnetic orders.", "The moments on neptunium are the spins alone, without the orbital moment, which opposes the spin and is usually as large or larger. The real moments on neptunium, and their order, may be quite different, or they may vanish.", "r²SCAN puts the filled 5f levels of neptunium too high and the empty ones too low, so the real gap may be much wider than r²SCAN's, as it was by 1.5 to 2 eV in our tests of three dioxides.", "With spin–orbit coupling a gap in r²SCAN is usually too narrow, so it needn't be nearer the real one than the gap without."], "caution": "Some of these results are doubtful; see the notes after them.", "values": {"magnetic_order": "antiferromagnetic", "kind_of_order_is_decided_in_this_method": true, "net_moment_μB_per_formula_unit": 0.0, "site_moments_μB": {"Np": [2.53, -2.53]}, "with_spin_orbit": {"sizes_of_spin_moments_μB": {"Np": 2.39}}, "without_it_on_the_same_k_points": {"sizes_of_spin_moments_μB": {"Np": 2.53}}, "list_of_orders": [{"order": "the ground state's order (spins opposed in none of the Np–Np pairs at 3.48 Å, none at 3.55 Å, all at 4.62 Å and all at 5.36 Å)", "energy_meV_per_magnetic_atom": -2.2}, {"order": "spins opposed in none of the Np–Np pairs at 3.48 Å, none at 3.55 Å, all at 4.62 Å and none at 5.36 Å", "energy_meV_per_magnetic_atom": -2.0}, {"order": "spins opposed in none of the Np–Np pairs at 3.48 Å, none at 3.55 Å, none at 4.62 Å and all at 5.36 Å", "energy_meV_per_magnetic_atom": 0.0}, {"order": "parallel spins", "energy_meV_per_magnetic_atom": 0}]}, "structure": {"cell": {"a": 5.969, "b": 5.638, "c": 5.961, "alpha": 67.38, "beta": 86.8, "gamma": 85.64}, "sites": [["Li", "2i", 0.1288, 0.4211, 0.6611], ["Li", "2i", 0.1692, 0.2021, 0.1676], ["Li", "2i", 0.535, 0.7692, 0.5689], ["Np", "2i", 0.3302, 0.7443, 0.0571], ["O", "1a", 0, 0, 0], ["O", "2i", 0.1752, 0.429, 0.3395], ["O", "2i", 0.3475, 0.5063, 0.8275], ["O", "2i", 0.4496, -0.0085, 0.2489]], "relaxed_in": "r²SCAN", "starting_structure": "a calculated one from the Open Quantum Materials Database"}, "ground_state": {"method": "r²SCAN", "program": "dft", "energy_above_hull_meV_per_atom": 32}, "notes_on_the_results": {"notes": ["By their coarse meshes of k-points, the list's energies can be several meV off.", "The crystal's relaxation moved far from the starting structure.", "Spins are parallel out to 3.55 Å, and opposed in all of the Np–Np pairs at 4.62 Å and in all at 5.19 Å. The spins form (1 0 −1) layers 1.8 to 2.2 Å apart, two up and two down. The pairs that O bridges at over 140° are Np–O–Np at 4.62 Å (180°), all opposed.", "This is the lowest state found from 22 collinear starts. The list's distances and energies, per Np, are from rougher runs with fewer k-points, on the structure relaxed from parallel spins. With the full k-points, and relaxed only where that promised a gain, this state lies 1.9 meV per Np below parallel spins. Relaxing this order promised next to no gain, so its structure is the one to which the parallel start relaxed. The list leaves out further states, from +1.6 up."]}}